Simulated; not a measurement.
{"formula": "CuNiF4", "space_group": "Cmmm", "property": "effective masses", "method": {"name": "r²SCAN+U without spin–orbit coupling or phonons, as the bare bands' conductivity masses, averaged over each edge's carriers at 300 K", "program": "The DFT code and BoltzTraP2 26.3.1"}, "notes": ["A carrier's mass is the harmonic mean over directions.", "The distance to the next band is the least at one k-point, among the states within 0.1 eV of the edge.", "A density-of-states mass is that of one band with both spins which would hold as many carriers.", "The moments are held in their order, which a real crystal may have lost at 300 K. Another order, even of nearly the same energy, can halve or double a heavy mass.", "Values are capped at 50 mₑ. A heavier mass is only rough, and the interpolation's noise can make it far too light.", "These masses can depend strongly on the U, and with the same U two codes differed by a quarter in one of our tests. Real carriers in such a crystal may hop as small polarons, which are left out.", "Coordinates of k are in the reciprocal axes of the conventional cell.", "The remaining notes are on the crystal's structure and ground state.", "r²SCAN+U can choose the wrong magnetic order, or give one to a crystal that really has none."], "caution": "Some of these results are doubtful; see the notes after them.", "values": {"electron_mass_mₑ": 2.2, "electron_masses_by_direction_mₑ": {"along a": 1.6, "along c": 2.6, "along b": 2.8}, "electron_density_of_states_mass_mₑ": 1.3, "effective_density_of_conduction_states_at_300_K_per_cm3": 3.9e+19, "conduction_bottom_at": "zone-boundary point k = (0, 1, 0)", "distance_to_the_next_conduction_band_of_its_spin_eV": "over 5", "distance_to_the_conduction_bottom_of_the_other_spin_eV": 2.61, "hole_mass_mₑ": 4.8, "hole_masses_by_direction_mₑ": {"along c": 2.0, "along b": 7.8, "along a": "over 50"}, "hole_density_of_states_mass_mₑ": 7.4, "effective_density_of_valence_states_at_300_K_per_cm3": 5.1e+20, "valence_top_at": "Γ", "distance_to_the_next_valence_band_of_its_spin_eV": 1.15, "distance_to_the_valence_top_of_the_other_spin_eV": 0.61}, "structure": {"cell": {"a": 6.375, "b": 6.592, "c": 3.171}, "sites": [["Cu", "2a", 0, 0, 0], ["Ni", "2c", 0.5, 0, 0.5], ["F", "4g", 0.2981, 0, 0], ["F", "4j", 0, 0.2029, 0.5]], "relaxed_in": "r²SCAN+U (U = 2.4 eV on Ni)", "starting_structure": "a calculated one from the Open Quantum Materials Database"}, "ground_state": {"method": "r²SCAN+U", "program": "dft", "energy_above_hull_meV_per_atom": 28, "magnetic_order": "ferrimagnetic"}, "notes_on_the_results": {"notes": ["Electrons, whose edge lies at the zone-boundary point k = (0, 1, 0): 1.59 mₑ along a, 2.57 along c and 2.77 along b, with a harmonic mean of 2.17. Their density-of-states mass, that of one band with both spins which would hold as many carriers as all their valleys do, is 1.35 mₑ. At the edge's own wavevector, the next band of its spin lies 7.02 eV higher. Among the states within 0.1 eV of the edge, that vertical distance falls to about 5.86 eV. The other spin's edge lies about 2.61 eV higher.", "The valence band comes within 0.02 eV of its top at the zone-boundary point k = (0, 1, 0) too.", "Holes, whose edge lies at Γ: 2.02 mₑ along c, 7.83 along b and 4000 along a, with a harmonic mean of 4.82. Their band comes within 0.02 eV of that edge at the zone-boundary point k = (0, 1, 0), where the gap counts as direct. Their density-of-states mass, that of one band with both spins which would hold as many carriers as all their valleys do, is 7.45 mₑ. At the edge's own wavevector, the next band of its spin lies 1.36 eV lower. Among the states within 0.1 eV of the edge, that vertical distance falls to about 1.15 eV. The other spin's edge lies about 0.61 eV lower.", "The gap of these bands, 0.44 eV, is well under HSE06's, 3.67, but HSE06 can overstate the gaps of such compounds, so either may be the nearer.", "The real crystal may be a metal, without these band edges.", "The remaining notes are on the crystal's structure and ground state.", "Another structure of this formula, one built by analogy with a form of LiCoF₄, in space group P2_1/c, lies 21 meV per atom below the crystal.", "The crystal has moments on Cu, which has no U, and in our tests on such compounds the gap in r²SCAN+U was typically a third of HSE06's."], "on_the_method": {"known_error": "We have no test on magnets or on bands as narrow as its holes', whose masses depend strongly on the functional and the U, and whose real carriers often hop as small polarons."}}, "run_times": {"this_property": ["r²SCAN+U single point with band energies, 3 runs (6 atoms, 512 k-points, spin-polarised): from 12 s (bands at 1 k-point) to 29 s (bands at 142 k-points) on 4 vCPUs, summing to 54 s.", "r²SCAN+U single point with band energies, 3 runs (6 atoms, 512 k-points, spin-polarised): from 11 s (bands at 285 k-points) to 13 s (bands at 320 k-points) on 16 vCPUs (AMD EPYC), summing to 37 s.", "BoltzTraP2, band interpolation and Boltzmann transport (6 atoms, 2 bands, 532 irreducible k-points): 9 s on 4 vCPUs (Intel Xeon).", "Together these used 14 vCPU-minutes."]}}